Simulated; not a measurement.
{"formula": "PbSnTe2", "space_group": "R3m", "property": "point defect", "of": {"defect": "Pb on Sn's site"}, "method": {"name": "DD-RSH-CAM supercell at one k-point, with the atoms held where r²SCAN+rVV10 left them after a search in PBEsol, and corrected for its size", "program": "VASP 6.6.1, with our DFT code for the band gap and the permittivities, and pydefect 0.10.1 for the correction", "known_error": "This sort of defect wasn't checked systematically, but donors' levels deeper than 0.1 eV were 0.4 eV from measured ones on average, and anion vacancies' 0.2 eV."}, "notes": ["Charges from +2 to −2 were calculated, in a supercell of 48 atoms whose images lie 12.2 Å apart. There, at one mean-value k-point, away from Γ, VASP relaxed 15 defect structures with PBEsol, and then, with r²SCAN+rVV10, the best at each charge that the defect held. A relaxation stops, often at its first step in the second functional, once it is predicted to gain under 4 meV more in the first or 8 meV in the second, and that gain is counted. One that runs out of steps may have up to 50 meV left. The size correction (after Kumagai and Oba) uses a static permittivity of 37 to 45 by axis.", "VASP then ran DD-RSH-CAM on two of the defect's structures and on the perfect cell, with the atoms held. Those are the states that were stable in r²SCAN or might become so, and the hybrid hasn't tested any other charge. The valence-band top is the perfect cell's highest level, moved by r²SCAN's step from its k-point to the true top, and the gap of 0.4 eV is DD-RSH-CAM's by our DFT code. Spin–orbit coupling is left out, and may narrow that gap by up to about 1 eV. DD-RSH-CAM's share of exact exchange falls from 100% at short range to 5% at long range, which is the inverse of the crystal's electronic permittivity, and is half way between at 0.4 Å.", "An electron that might trap itself beside it wasn't sought. Only the nearest neighbours are listed, so longer bonds may be left out.", "The remaining notes are on the crystal's structure and ground state.", "Without spin–orbit coupling, the gap in r²SCAN+rVV10 of a compound of Pb, Bi or Po can be far wider than the real one, as it is in PbTe and Bi₂Te₃.", "With spin–orbit coupling a gap in r²SCAN+rVV10 is usually too narrow, so it needn't be nearer the real one than the gap without."], "caution": "Some of these results are doubtful; see the notes after them.", "values": {"host_band_gap_eV": 0.43}, "structure": {"cell": {"a": 4.42, "c": 24.235}, "sites": [["Pb", "3a", 0, 0, 0], ["Sn", "3a", 0, 0, 0.172], ["Te", "3a", 0, 0, 0.5937], ["Te", "3a", 0, 0, 0.7713]], "relaxed_in": "r²SCAN+rVV10", "starting_structure": "a calculated one from the Alexandria database"}, "ground_state": {"method": "r²SCAN+rVV10", "program": "our DFT code", "energy_above_hull_meV_per_atom": 58, "magnetic_order": "none"}, "notes_on_the_results": {"notes": ["As the Fermi level rises through the gap, the defect's charge seems to go from 0 to −2. (0/−2) isn't settled: at a charge of −1, its hole might trap itself in so polar a crystal, and no distortion that would trap it was calculated. Whatever that state's energy, the charges 0 and −2 cross 0.40 eV above the valence-band top and 0.03 eV below the conduction-band bottom. The charge of 0 may not be stable at all, since the state at a charge of −1 may lie lower. No positive state was found to be stable in the gap.", "Counting from the valence-band top, the study from r²SCAN+rVV10's energies, in HSE06's gap of 0.5 eV, has (0/−2) unsettled at 0.41 eV.", "At a charge of 0, it has 6 Te at 3.10 to 3.38 Å, where Sn had 6 Te at 3.03 to 3.33 Å. At a charge of −2, it has 6 Te at 3.14 to 3.34 Å, where Sn had 6 Te at 3.03 to 3.33 Å.", "The remaining notes are on the crystal's structure and ground state.", "Another structure of this formula, one from the Materials Project in space group R-3m, lies 53 meV per atom below the crystal."]}, "run_times": {"this_property": ["Our DFT code, r²SCAN DFPT permittivity and Born charges with their ground state (4 atoms, 196 k-points, 784-point k-mesh for the density and further k-points of its own for the field's response): 97 s on 4 vCPUs (AMD EPYC).", "Our DFT code, RPA@r²SCAN dielectric matrix at one q-point with its ground state (4 atoms, 4 k-points, 1,227 empty bands, 150 eV screening cutoff): 9 s on 16 vCPUs (AMD EPYC).", "Our DFT code, DD-RSH-CAM single point (4 atoms, 108 k-points): 32 s on 16 vCPUs (AMD EPYC).", "Our DFT code, DD-RSH-CAM's screened stand-in single point with band energies (4 atoms, 108 k-points, bands at 9 k-points): 76 s on 16 vCPUs (AMD EPYC).", "Our DFT code, r²SCAN single point, 2 runs (4 atoms): 5 s (75 k-points) and 8 s (338 k-points) on 4 vCPUs (AMD EPYC).", "Our DFT code, r²SCAN single point with band energies, 5 runs (4 atoms, 196 k-points): from 5 s (bands at 4 k-points) to 13 s (bands at 99 k-points) on 4 vCPUs (AMD EPYC), summing to 41 s.", "Our DFT code, HSE06 single point with band energies (4 atoms, 108 k-points, bands at 9 k-points): 86 s on 16 vCPUs (AMD EPYC).", "Our DFT code, r²SCAN DFPT Γ-point phonons, permittivity and Born charges with their ground state (4 atoms, 196 k-points, 784-point k-mesh for the density and further k-points of its own for the field's response): 44 s on 16 vCPUs (AMD EPYC).", "pydefect, finite-size charge corrections, 15 runs: 3 to 4 s each on 4 vCPUs (AMD EPYC), summing to 46 s.", "Its runs, timed or not, include those on the perfect crystal, and the semilocal search for the defect's structures."]}}